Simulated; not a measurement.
{"title": "On Cu(111) with an adatom, one Cu atom takes 1 HCOO", "sort": "ligands on a metal's adatom", "process": "A model of a step in thermal atomic layer etching. Materials and reagents are varied systematically, so this pair needn't be a known or workable etch.", "surface": "Cu(111) with an adatom. The reacting atom is the added Cu. It starts with 3 Cu as neighbours.", "notation": "Each energy is that of its equation's right side less the left, so it's negative where energy is released. What isn't in square brackets is a gas.", "series": [{"series": "On metals with an adatom, a metal atom takes 1 HCOO", "what_changes": "the surface", "here": "Cu(111) with an adatom"}, {"series": "On a face-centred cubic metal's (111) face with an adatom, a metal atom takes 1 HCOO", "what_changes": "the metal", "here": "Cu"}, {"series": "On Cu(111) with an adatom, one Cu atom takes 1 of an anionic ligand", "what_changes": "the ligand", "here": "HCOO"}, {"series": "On Cu(111) with an adatom, one Cu atom takes one HCOO after another", "what_changes": "their number", "here": 1}], "method": {"slab": "The slab was cut from the crystal at r²SCAN+rVV10's lattice, with 3 atomic layers, of which the lowest is held at the bulk's places. One further atom sits where the crystal would go on. For this record DFT relaxed all but the 25 held atoms of the slab's 76 (Cu₇₆), in a periodic cell of 12.59 by 12.59 Å at 60° (1.37 nm²) that is 25 Å high.", "dft": "Plane-wave PAW DFT in our DFT code, with a cutoff of 570 eV (around which the plane waves fade out), a 3×3 mesh of k-points centred on Γ, Gaussian smearing of 0.1 eV and a dipole correction. Each gas is one molecule in a box, at the same cutoff. Structures were converged on r²SCAN+rVV10's own forces, to 0.03 eV/Å unless a doubt says otherwise, by our optimiser, in which a learned potential only chooses the next point. Each energy is then a single point with a search for lower electronic states, magnetic ones included. The values in rev-vdW-DF2 and RPBE are such single points on r²SCAN+rVV10's structures, and not those methods' own minima or saddles. RPBE has no dispersion term, so can put a state that dispersion binds, as it does a large adsorbed molecule, far too high.", "search": "Each changed surface was searched with the potential PET-MAD-S 1.6, learned from r²SCAN without spin, with D3(BJ) added, in 144 relaxations from random starts, short hot dynamics and ligands placed anew. The lowest forms were then annealed and ranked again by a second learned potential, for further starts. Only forms in which every ligand is whole and bonded to the reacting atom, and no other metal atom has moved by over 1.6 Å, were counted. Each ligand also had to be no more than 0.3 Å further from the adatom than from the terrace. Molecules' shapes and spins were searched with the learned potential OrbMol-v2. DFT relaxed the lowest one or few of each, and its own lowest is given. A lower form may exist.", "crystal": "The bulk crystal is Cu in the space group Fm-3m, relaxed in r²SCAN+rVV10, with a 22×22×22 mesh of k-points."}, "known_errors": ["This sort of step hasn't been checked against measurements on surfaces.", "A search with twice the effort and another seed led DFT to a form of one of the changed surfaces over 0.1 eV lower in 11 of 46 repeated cases (by up to 1.33 eV). Those repeats were made without any deeper search. On halides, slabs with 1.5 to 2.1 times the atoms changed 12 cases' energies by 0.076 eV on average (2.1% of their mean size), and by at most 0.22. VASP, on the same structures and where it found the same total moments, changed 26 cases' energies by 0.035 eV on average (1.3% of their mean size), and by at most 0.18. A finer k-mesh changed 24 cases' energies by 0.007 eV on average (0.2% of their mean size), and by at most 0.08.", "Molecules and crystals passed our check of the changes between like cases, against measured or tabulated enthalpies, which include the vibrations that these energies lack. r²SCAN+rVV10's mean errors, with their shares of the enthalpies' mean size, were 0.17 eV (5%) for 19 sublimations of halides, 0.10 eV (9%) for 13 gaseous dimers and adducts, 0.31 eV (33%) for 9 gas reactions that each exchange two to four F for Cl (half of it from InF₃ alone) and 0.33 eV (35%) for 4 reactions that form gaseous acetylacetonates. In the first two groups its values mostly lie above the enthalpies. On r²SCAN+rVV10's structures the four shares were 4, 8, 50 and 52% in HSE06-D3(BJ); 11, 10, 39 and 46% in rev-vdW-DF2; 43, 42, 41 and 53% in RPBE; 4, 5, 35 and 24% in ωB97M-V.", "Energies are electronic ones, extrapolated to no smearing, with no zero-point, thermal or entropy terms and no spin–orbit coupling. They hold for this slab and coverage, and the slab's size wasn't varied for this case.", "These are differences between minima. No barrier was calculated, nor any decomposition of the ligands, and each gas is the one written molecule, though some would condense or form larger ones."], "values": [{"quantity": "energy to take up the last ligand from its acid", "definition": "[the starting surface] + HCOOH → [the surface with 1 HCOO on its Cu atom] + 0.5 H₂", "eV": {"r²SCAN+rVV10": -1.22, "rev-vdW-DF2": -0.89, "RPBE": -0.33}, "agreement": "The 2 methods with dispersion agree on the sign, and span 0.33 eV, or 27% of r²SCAN+rVV10's value. RPBE, without dispersion, has the same sign as r²SCAN+rVV10."}, {"quantity": "energy for the atom to leave with its ligands", "definition": "[the surface with 1 HCOO on its Cu atom] → [the surface without its Cu atom] + Cu(HCOO)", "eV": {"r²SCAN+rVV10": 3.41, "rev-vdW-DF2": 2.84, "RPBE": 1.98}, "agreement": "The 2 methods with dispersion agree on the sign, and span 0.57 eV, or 17% of r²SCAN+rVV10's value. RPBE, without dispersion, has the same sign as r²SCAN+rVV10."}, {"quantity": "energy of the whole removal from this site", "definition": "[the starting surface] + HCOOH → [the surface without its Cu atom] + Cu(HCOO) + 0.5 H₂", "eV": {"r²SCAN+rVV10": 2.19, "rev-vdW-DF2": 1.95, "RPBE": 1.65}, "agreement": "The 2 methods with dispersion agree on the sign, and span 0.24 eV, or 11% of r²SCAN+rVV10's value. RPBE, without dispersion, has the same sign as r²SCAN+rVV10."}, {"quantity": "energy of the whole removal from the bulk crystal", "definition": "[one Cu atom's share of the bulk crystal] + HCOOH → Cu(HCOO) + 0.5 H₂", "eV": {"r²SCAN+rVV10": 3.16, "rev-vdW-DF2": 2.77, "RPBE": 2.37}, "agreement": "The 2 methods with dispersion agree on the sign, and span 0.39 eV, or 12% of r²SCAN+rVV10's value. RPBE, without dispersion, has the same sign as r²SCAN+rVV10."}], "states": {"about": "All of these are r²SCAN+rVV10's, unless a key names another method. An atom's number is its place in the cell, and a bonded neighbour is any atom within about 1.3 times the sum of the covalent radii. Where a molecule has no bound empty level, its LUMO is a state of its box. A d band's centre is taken from 10 eV below the Fermi level to 5 eV above. The dipole is the whole cell's, and is positive where its positive end is on top. Numbers differ from state to state. Positions are those of the reacting atom, its ligands and their bonded neighbours, or of the atoms around a vacancy, with the vacuum along +z.", "each": [{"state": "the starting surface", "formula": "Cu₇₆", "bonded_neighbours_Å": {"Cu76": "Cu64 2.35, Cu68 2.35, Cu63 2.36"}, "bonds_that_tie_it_to_the_surface_Å": {"Cu76": [2.35, 2.35, 2.36]}, "bader_charges_e": {"Cu76": 0.03}, "work_function_eV": 4.63, "d_band_centres_from_the_fermi_level_eV": {"Cu76": -1.97}, "dipole_e_Å": 0.21, "positions_Å": "Cu63 7.53 4.35 10.07; Cu64 10.09 4.35 10.07; Cu68 8.81 6.57 10.07; Cu76 8.82 5.09 11.90"}, {"state": "the surface with 1 HCOO on its Cu atom", "formula": "Cu₇₆CHO₂", "other_starts_relaxed_by_dft_lie_higher_by_eV": [0.0, 0.0], "bonded_neighbours_Å": {"Cu76": "O77 1.88, Cu64 2.36, Cu68 2.37, Cu63 2.37"}, "bonds_that_tie_it_to_the_surface_Å": {"Cu76": [2.36, 2.37, 2.37]}, "ligands'_bonds_to_metal_atoms_Å": ["HCOO: O77–Cu76 1.88, O79–Cu69 1.99"], "rise_from_its_starting_place_Å": -0.01, "bader_charges_e": {"Cu76": 0.34, "O77": -1.22, "O79": -1.25, "sum over the ligands": -0.68}, "work_function_eV": 4.71, "d_band_centres_from_the_fermi_level_eV": {"Cu76": -2.11}, "dipole_e_Å": 0.11, "positions_Å": "Cu63 7.54 4.35 10.07; Cu64 10.08 4.32 10.03; Cu68 8.78 6.57 10.03; Cu69 11.31 6.53 10.23; Cu76 8.86 5.11 11.89; O77 9.90 5.71 13.33; C78 10.99 6.34 13.23; O79 11.60 6.69 12.19; H80 11.47 6.61 14.18"}, {"state": "HCOOH", "formula": "CH₂O₂", "bonded_neighbours_Å": {"H1": "O2 0.97"}, "bader_charges_e": {"H1": 0.59, "O4": -1.21}}, {"state": "H₂", "formula": "H₂", "bonded_neighbours_Å": {"H1": "H2 0.74"}, "bader_charges_e": {"H1": 0.0, "H2": 0.0}}, {"state": "the surface without its Cu atom", "formula": "Cu₇₅", "work_function_eV": 4.79, "dipole_e_Å": 0.0}, {"state": "Cu(HCOO)", "formula": "CuCHO₂", "bonded_neighbours_Å": {"Cu1": "O4 2.03, O2 2.05, C3 2.31"}, "bader_charges_e": {"Cu1": 0.65, "O2": -1.21, "O4": -1.21}, "homo_lumo_gap_eV": {"r²SCAN+rVV10": 1.63}, "positions_Å": "Cu1 6.81 9.03 7.39; O2 8.78 8.78 7.87; C3 8.43 7.62 8.23; O4 7.24 7.20 8.15; H5 9.20 6.94 8.63"}]}, "run_times": ["r²SCAN+rVV10 relaxation in our DFT code, with the learned potential PET-MAD choosing the steps, 5 runs (75 to 80 atoms): 168 to 1,226 s each on 16 vCPUs (AMD EPYC, Intel Xeon).", "r²SCAN+rVV10 single point in our DFT code, with a search for lower electronic states, 5 runs (75 to 80 atoms): 769 to 1,921 s each on 16 vCPUs (AMD EPYC, Intel Xeon).", "rev-vdW-DF2 single point in our DFT code, with a search for lower electronic states, 3 runs (75 to 80 atoms): 431 to 544 s each on 16 vCPUs (AMD EPYC, Intel Xeon).", "RPBE single point in our DFT code, with a search for lower electronic states, 3 runs (75 to 80 atoms): 317 to 427 s each on 16 vCPUs (AMD EPYC, Intel Xeon).", "search for low forms with the learned potential PET-MAD and D3(BJ), 2 runs (75 to 80 atoms): 786 to 956 s each on 16 vCPUs (Intel Xeon).", "anneals by molecular dynamics, and relaxations with a learned potential, and not DFT, 2 runs (75 to 80 atoms): 102 to 123 s each on one shared H100.", "search for a molecule's low forms with the learned potential OrbMol-v2, 3 runs (2 to 5 atoms): 11 to 25 s each on 8 vCPUs (AMD EPYC).", "r²SCAN+rVV10 relaxation of a molecule in our DFT code, with the learned potential OrbMol-v2 choosing the steps, 3 runs (2 to 5 atoms): 10 to 16 s each on 16 vCPUs (AMD EPYC).", "r²SCAN+rVV10 single point of a molecule in our DFT code, with a search for lower electronic states, 3 runs (2 to 5 atoms): 37 to 106 s each on 8 vCPUs (AMD EPYC).", "rev-vdW-DF2 single point of a molecule in our DFT code, with a search for lower electronic states, 3 runs (2 to 5 atoms): 16 to 75 s each on 8 vCPUs (AMD EPYC, Intel Xeon).", "RPBE single point of a molecule in our DFT code, with a search for lower electronic states, 3 runs (2 to 5 atoms): 8 to 43 s each on 8 vCPUs (AMD EPYC, Intel Xeon).", "r²SCAN+rVV10 single point of the bulk crystal in our DFT code, with a search for lower electronic states (1 atoms): 5 s on 16 vCPUs (AMD EPYC).", "rev-vdW-DF2 single point of the bulk crystal in our DFT code, with a search for lower electronic states (1 atoms): 6 s on 16 vCPUs (AMD EPYC).", "RPBE single point of the bulk crystal in our DFT code, with a search for lower electronic states (1 atoms): 5 s on 16 vCPUs (AMD EPYC)."]}